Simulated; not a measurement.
{"fragment": "Mo(PhMe)2", "formula": "MoC14H16", "abbreviations": {"PhMe": "toluene, C7H8"}, "face": "Mo(110)", "about": "Part of a network of reactions for the thermal atomic layer deposition of Mo on itself. The slab was cut from the crystal at rev-vdW-DF2's lattice (a = 3.149 Å), and is 6.7 Å thick, with its lowest 50% of atoms held. In rev-vdW-DF2's tests of this slab with Cl, CO and an adatom, a finer k-mesh than the energies' moved an energy of adsorption by up to 0.03 eV (1.5%), a wider cell (where the site was the same) by 0.02 eV (0.8%), and more held layers by 0.02 eV (0.9%), where the percentages are of those energies' mean size. ", "method": "Plane-wave PAW DFT. rev-vdW-DF2 made the structures and vibrations, from starts that learned potentials proposed, and r²SCAN+rVV10, optB88-vdW and RPBE are single points on those structures. optB88-vdW is close kin to rev-vdW-DF2, so their agreement shows little, and RPBE has no dispersion, so it binds large fragments too weakly. A star marks what is adsorbed. Each fragment is alone in its cell on a clean face, where a film that grows is crowded and rough. Energies are electronic, with no zero-point energy unless they say so. The slab is Mo100, with its lowest 50 atoms held, in a cell of 1.75 nm² by 27.5 Å, with a dipole correction. Its k-mesh is 2×2 shifted for structures and 3×3 for energies, which are extrapolated from a Gaussian smearing of 0.2 eV. Each energy had a search for lower electronic states. rev-vdW-DF2's also tested for a magnet, and the other methods have spin only where it found one. Free molecules and solids were relaxed in rev-vdW-DF2 too, in cells and meshes of their own, and each method has one cutoff for them and the slab. Atoms count as bonded within 1.22 times the sum of their covalent radii plus 0.1 Å, and hollows of different stacking aren't told apart. Wavenumbers are with the slab held still, so by the reduced mass the stretch of a bond to one of its atoms is too low, by up to about half where that atom is much the lighter.", "search": "The learned potential PET-MAD relaxed 112 starts, which were made by bringing the free molecule down onto the face, so a form that lies behind a barrier isn't among them. It then tried 96 changes to the lowest. Another learned potential relaxed 144 more starts. DFT relaxed 4 of the proposed structures. Its metal stayed off the slab. ", "known_errors": ["Against 9 binding energies of H, O and small molecules on Ru, Rh and Ir, derived from measurements, the mean absolute error was 0.33 eV (29% of the mean size) in rev-vdW-DF2, 0.49 (43%) in r²SCAN+rVV10, 0.33 (29%) in optB88-vdW and 0.29 (25%) in RPBE. In rev-vdW-DF2, all of them were too strong. RPBE's error is mostly that of NH₃ and two alkanes, which it binds too weakly or not at all. In rev-vdW-DF2, 7 differences between them of over 0.2 eV (0.61 on average) were 25% off, and 100% had the right sign. So rev-vdW-DF2 missed our pass mark (0.2 eV and 25%, with differences under 50% off and 85% right in sign). Trends between faces are barely tested. No measured case had a halogen, a precursor or a large ligand, or was on Mo or a compound.", "In all 26 whole reactions that were checked against tabulated enthalpies (of metal halides, carbonyls and RuO₄), all four methods put the way from the gaseous precursor to the film too far uphill, by a mean 1.6 to 1.9 eV a molecule (47% to 57% of the mean size). Their spread doesn't show this error, and how it's shared among the steps is unknown.", "A random 75 early fragments were searched again, about three times as hard and from another seed. In rev-vdW-DF2 that found a state over 0.1 eV lower (3% of a mean formation energy) in 6 of them, by at most 0.8 eV. The larger ones among them had had about 50 to 65 starts on PET-MAD, where later ones have 112."], "adsorption_energy_eV": {"reaction": "Mo(PhMe)2(g) → Mo(PhMe)2*", "rev-vdW-DF2": -2.06, "r²SCAN+rVV10": -2.34, "optB88-vdW": -1.94, "RPBE": 0.04, "range": "2.38 eV, 149% of their mean size (0.40 eV without RPBE)", "signs": "differ, but only by RPBE's"}, "formation_energy_eV": {"reaction": "Mo(solid) + 14 CH4(g) → Mo(PhMe)2* + 20 H2(g)", "rev-vdW-DF2": 13.06, "r²SCAN+rVV10": 14.75, "optB88-vdW": 13.11, "RPBE": 17.25, "range": "4.19 eV, 29% of their mean size (1.69 eV without RPBE)", "signs": "agree"}, "desorption": {"about": "Whole, by detailed balance with an ideal gas, assuming that every collision sticks with no barrier, on 15 sites a nm². It may react sooner. The adsorbate's atoms vibrate harmonically on a rigid slab, with imaginary modes and those under 50 cm⁻¹ raised to that, which understates the entropy of what is loosely bound.", "°C": [200, 300, 400], "rev-vdW-DF2_zero_point_change_on_adsorbing_eV": -0.15, "free_energy_of_adsorption_at_10_Pa_eV": {"rev-vdW-DF2": [-0.82, -0.55, -0.28], "r²SCAN+rVV10": [-1.1, -0.83, -0.56], "optB88-vdW": [-0.7, -0.43, -0.16]}, "log10_rate_constant_per_s": {"rev-vdW-DF2": [-5.0, -1.2, 1.5], "r²SCAN+rVV10": [-8.0, -3.6, -0.6], "optB88-vdW": [-3.8, -0.1, 2.4], "range": [4.2, 3.5, 3.0]}, "unbound_at_this_structure_or_too_weakly_bound_for_a_rate_in": ["RPBE"]}, "in_rev-vdW-DF2": {"bonded": "C to 1 Mo (×3); C to 3 Mo; C to 2 Mo", "bonds_to_the_slab_Å": {"C7–Mo(s)": [2.31], "C9–Mo(s)": [2.44, 2.53, 2.58], "C11–Mo(s)": [2.25], "C13–Mo(s)": [2.57, 2.64], "C15–Mo(s)": [2.39]}, "own_bonds_Å": {"Mo1–C6": 2.24, "C2–C6": 1.5, "Mo1–C7": 2.29, "C6–C7": 1.45, "Mo1–C9": 2.48, "C7–C9": 1.5, "Mo1–C11": 2.19, "C9–C11": 1.5, "Mo1–C13": 2.36, "C11–C13": 1.47, "Mo1–C15": 2.33, "C6–C15": 1.46, "C13–C15": 1.47, "Mo1–C21": 2.31, "C17–C21": 1.5, "Mo1–C22": 2.25, "C21–C22": 1.43, "Mo1–C24": 2.26, "C22–C24": 1.44, "Mo1–C26": 2.31, "C24–C26": 1.41, "Mo1–C28": 2.23, "C26–C28": 1.42, "Mo1–C30": 2.26, "C21–C30": 1.42, "C28–C30": 1.44}, "bader_charge_e": -0.6, "bader_charges_e": {"Mo1": 1.12, "C2": 0.03, "C6": -0.14, "C7": -0.3, "C9": -0.32, "C11": -0.34, "C13": -0.24, "C15": -0.27, "C17": 0.04, "C21": -0.07, "C22": -0.15, "C24": -0.12, "C26": -0.1, "C28": -0.14, "C30": -0.13}, "work_function_eV": {"clean": 4.84, "with_it": 3.78}, "d_band_centre_of_the_bonded_atoms_when_clean_eV": -0.2, "largest_move_of_a_slab_atom_Å": 0.14, "wavenumbers_cm-1": "34 39 46 69 83 100 112 122 147 151 185 192 243 260 289 315 317 337 345 363 380 396 428 456 466 486 516 534 545 604 608 639 687 702 730 771 784 800 821 827 842 854 870 887 900 951 954 967 975 989 995 1012 1023 1032 1062 1107 1120 1148 1179 1185 1215 1265 1272 1290 1315 1349 1358 1364 1382 1382 1386 1421 1422 1435 1439 1454 1469 2625 2689 2935 2963 2989 2992 2994 3018 3030 3044 3063 3076 3080 3084 3090 3095", "poses_and_their_eV_above_it_on_the_structures_mesh": [["C to 1 Mo (×3); C to 3 Mo; C to 2 Mo", 0.0], ["C to 1 Mo (×3); C to 3 Mo; C to 2 Mo", 0.04], ["C to 1 Mo (×4); C to 3 Mo", 0.17]], "structure_Å": "Mo1 0.00 0.00 4.10; C2 -2.89 -1.24 3.05; H3 -3.41 -0.62 3.80; H4 -3.64 -1.32 2.21; H5 -2.75 -2.26 3.44; C6 -1.59 -0.62 2.65; C7 -0.42 -1.45 2.38; H8 -0.43 -2.50 2.67; C9 0.86 -0.82 1.93; H10 1.76 -1.46 2.17; C11 1.05 0.62 2.28; H12 2.04 1.06 2.43; C13 -0.16 1.45 2.24; H14 -0.07 2.51 2.49; C15 -1.47 0.82 2.49; H16 -2.29 1.45 2.82; C17 2.96 1.18 5.40; H18 3.57 0.53 4.75; H19 3.51 1.31 6.35; H20 2.89 2.17 4.93; C21 1.60 0.59 5.65; C22 1.42 -0.82 5.64; H23 2.28 -1.47 5.46; C24 0.13 -1.39 5.88; H25 0.01 -2.48 5.89; C26 -0.98 -0.55 6.11; H27 -1.97 -0.98 6.26; C28 -0.84 0.86 5.98; H29 -1.71 1.51 6.08; C30 0.47 1.43 5.79; H31 0.58 2.52 5.73; Mo(s) -0.67 -1.62 0.08; Mo(s) 2.11 -1.68 0.00; Mo(s) 1.10 0.93 0.06; Mo(s) -1.65 1.01 0.11"}, "run_times": ["a search for a fragment's poses with the learned potential PET-MAD (131 atoms): 1,387 s on 16 vCPUs (AMD EPYC).", "relaxations with a learned potential, and not DFT (131 atoms): 36 s on one shared H100.", "rev-vdW-DF2 relaxation of a slab, 5 runs (100 to 131 atoms): 112 to 1,937 s each on 16 vCPUs (AMD EPYC).", "rev-vdW-DF2 single point on a slab, with a search for lower electronic states, 2 runs (100 atoms): 46 to 698 s each on 16 vCPUs (AMD EPYC).", "r²SCAN+rVV10 single point on a slab, with a search for lower electronic states, 2 runs (100 to 131 atoms): 342 to 594 s each on 16 vCPUs (AMD EPYC).", "optB88-vdW single point on a slab, with a search for lower electronic states, 2 runs (100 to 131 atoms): 82 to 204 s each on 16 vCPUs (AMD EPYC).", "RPBE single point on a slab, with a search for lower electronic states, 2 runs (100 to 131 atoms): 78 to 126 s each on 16 vCPUs (AMD EPYC).", "a run of the DFT code that needed more memory (131 atoms): 456 s on 16 vCPUs (AMD EPYC).", "rev-vdW-DF2 single point on a slab, with a search for lower electronic states (131 atoms): 624 s on 32 vCPUs (Intel Xeon).", "rev-vdW-DF2 force constants of an adsorbate by finite differences in the DFT code, 6 runs (131 atoms): 1,418 to 2,326 s each on 16 vCPUs (AMD EPYC)."]}